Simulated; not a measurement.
{"material": "amorphous Si₅₆B₂₅P₁₀Li₉ oxide", "nominal_atomic_percent": {"B": 8.96, "Li": 3.23, "O": 64.16, "P": 3.58, "Si": 20.07}, "how_its_cells_were_made": "The learned potential PET-MAD-S 1.6 cooled 6 melts of about 101 atoms (starting temperature 4100 to 4400 K) at 110 to 120 K/ps, with its pressure corrected to DFT's, to 45% of their starting temperature, and then to 300 K in a few ps. VASP, in r²SCAN+rVV10 without spin, then relaxed each glass's atoms and volume at 0 K. Springs kept the hot anions from pairing. So fast a quench leaves more disorder than a real glass has, and the composition may really crystallise or unmix.", "cell": "Number 3 of 6. One cell's values scatter about the glass's.", "atoms_in_the_cell": {"B": 9, "Li": 3, "O": 65, "P": 4, "Si": 20}, "structure": {"method": "A learned potential's quench, last relaxed in r²SCAN+rVV10 by our DFT code.", "cubic_cell_side_angstrom": 11.33, "positions_angstrom": {"B": [[2.23, 5.5, 8.1], [8.07, 1.48, 5.91], [10.05, 5.49, 11.11], [9.94, 5.42, 6.09], [5.03, 0.04, 3.66], [10.72, 5.15, 1.45], [8.33, 3.81, 5.03], [8.05, 8.32, 5.36], [2.97, 3.35, 11.21]], "Li": [[4.05, 3.67, 8.19], [3.04, 8.47, 0.45], [9.56, 3.17, 10.33]], "O": [[1.17, 4.12, 4.85], [4.29, 3.51, 0.12], [2.97, 2.48, 5.81], [2.32, 2.22, 10.98], [5.87, 6.29, 3.51], [2.42, 10.7, 9.14], [7.95, 2.5, 5.01], [3.71, 7.6, 2.55], [8.87, 8.82, 6.34], [2.41, 6.57, 7.21], [2.17, 4.24, 7.42], [9.27, 7.99, 8.81], [7.41, 9.15, 4.49], [2.16, 4.52, 11.23], [5.09, 6.86, 7.17], [5.31, 2.79, 9.09], [8.6, 10.53, 8.37], [1.11, 0.13, 11.11], [3.42, 8.97, 7.31], [3.69, 0.23, 6.98], [10.72, 10.73, 1.29], [3.62, 7.57, 5.13], [7.86, 6.97, 5.24], [5.66, 7.01, 9.74], [0.46, 2.41, 6.77], [10.06, 5.98, 7.32], [5.18, 6.22, 0.92], [4.57, 9.44, 11.29], [1.21, 5.74, 9.17], [6.85, 8.61, 7.96], [3.97, 0.5, 10.69], [8.47, 1.36, 9.8], [8.4, 1.68, 7.21], [9.54, 5.56, 9.88], [10.7, 6.32, 0.68], [3.41, 5.31, 9.13], [6.52, 4.65, 10.63], [6.32, 11.17, 3.28], [7.82, 0.2, 5.5], [7.55, 6.11, 8.17], [8.38, 0.41, 0.85], [7.8, 4.62, 4.07], [1.56, 11.31, 2.24], [4.77, 0.9, 4.69], [8.33, 6.83, 2.65], [1.97, 9.13, 3.75], [7.61, 6.92, 0.14], [4.02, 10.69, 3.04], [9.21, 4.26, 5.96], [8.71, 9.1, 1.21], [10.05, 4.28, 0.54], [10.88, 3.1, 9.07], [1.59, 6.52, 3.76], [10.66, 5.94, 5.04], [1.38, 9.19, 0.9], [1.61, 1.58, 8.78], [6.62, 2.25, 0.1], [10.63, 0.76, 8.25], [11.19, 4.86, 2.67], [6.29, 8.32, 1.95], [4.94, 10.34, 8.92], [2.22, 0.21, 4.76], [6.4, 11.07, 10.67], [2.6, 6.97, 10.96], [8.94, 10.84, 3.21]], "P": [[0.9, 10.57, 1.01], [4.91, 10.61, 10.46], [2.36, 5.72, 10.25], [0.23, 2.04, 8.3]], "Si": [[7.62, 10.72, 4.13], [6.22, 6.18, 11.01], [6.26, 7.12, 8.25], [2.7, 7.68, 3.82], [7.45, 6.18, 3.87], [7.77, 7.83, 1.48], [5.63, 3.26, 10.54], [8.42, 9.02, 7.88], [9.12, 6.39, 8.55], [9.16, 10.58, 1.63], [2.44, 10.63, 3.44], [3.54, 10.37, 8.06], [3.64, 7.47, 6.75], [1.67, 3.37, 6.18], [3.41, 0.95, 5.58], [0.5, 5.39, 4.08], [2.33, 0.76, 10.15], [5.22, 7.12, 2.26], [7.42, 0.95, 11.01], [8.99, 0.74, 8.39]]}}, "density": {"method": "The volume that VASP's r²SCAN+rVV10 gave after the learned potential's quench.", "known_error": "It was 4% from the measured density (root mean square) in 45 oxide glasses and dense films.", "g_per_cm3": 2.1}, "thermal_conductivity": {"method": "Calculated by the harmonic theory of Allen and Feldman, in r²SCAN+rVV10 without spin, by our plane-wave PAW DFT code. That relaxed the cell's atoms again at its volume, to 0.003 eV/Å, and found its force constants by perturbation theory, at 500 eV and Γ. They were interpolated to 4×4×4 wavevectors, with the long-ranged forces of the Born charges. A mode's diffusivity sums its couplings to the others by the heat flux, and we gave that sum's delta function a Gaussian's standard deviation of 1.6 meV, which is four spacings of the lower half of the modes. The modes have Bose–Einstein statistics, and the structure is frozen at every temperature. Anharmonicity, the long free paths of sound waves, any electrons' heat and a film's interfaces are left out.", "known_error": "It usually reads low, and it failed its check on films. For about 55 bulk oxide glasses at room temperature, it gave a median 0.8 of the measured value, and 0.65 to 1.1 for eight in ten. About a quarter of those were measured as diffusivities, which we multiplied by our own heat capacities. For 19 oxide and nitride films the median was 0.8 too, but that range was 0.5 to 1.6, and it predicted the changes between one laboratory's films no better than assuming none. In–Zn and In–Ga–Zn oxides read 0.45 to 0.75, and no oxide of Hf or Zr could be checked. Other temperatures are nearly unchecked, and the cold values can be much lower still, as Si₃N₄'s was at 100 K.", "cautions": ["Some of these results are doubtful; see the notes after them."], "at_300_k_w_per_m_k": 0.791, "along_x_y_and_z_at_300_k_w_per_m_k": [0.703, 0.815, 0.855], "by_temperature_w_per_m_k": {"100 K": 0.413, "150 K": 0.555, "200 K": 0.657, "250 K": 0.733, "300 K": 0.791, "400 K": 0.873, "500 K": 0.927, "600 K": 0.963}, "notes_on_the_results": {"cautions": ["In this cell, some interpolated modes away from Γ are imaginary, and are left out."]}}, "dielectric_response": {"method": "Perturbation theory in r²SCAN+rVV10 by our DFT code, on a shifted 2×2×2 mesh, with the ions' part from the harmonic modes at Γ. One soft mode can dominate that part in a cell.", "known_error": "These weren't themselves checked against measurements. In 356 oxide cells both constants were a median 2% above those of a method in VASP, whose static constant erred by about 25% against measured oxides. That one was 1.6 to 1.8 times too high for five of nine films with much La or Zr, and only 0.4 to 0.6 of the four highest measured constants, those of Nb₂O₅, SrTa₂O₆, LaLuO₃ and a bismuth borate.", "electronic_dielectric_constant": 2.12, "static_dielectric_constant": 4.29, "mean_born_charges_e": {"B": 2.18, "Li": 1.07, "O": -1.55, "P": 3.32, "Si": 3.24}}, "run_times": ["r²SCAN+rVV10 relaxation, perturbation theory with a field and Allen–Feldman sums in our DFT code (101 atoms): 483 s on 16 vCPUs (AMD EPYC)."]}